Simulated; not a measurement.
{"formula": "Er6Cu16Al7", "space_group": "Fm-3m", "property": "Bader charges", "method": {"name": "r²SCAN, with Bader's analysis of the density", "program": "our DFT code", "known_error": "In our tests on ten compounds of lanthanides with 4f in the core, our DFT code's charge on the lanthanide was 0.03 to 0.08 e higher than VASP's, and no other element's differed by more."}, "notes": ["Sites are numbered by element in the order of the structure's list, and are given only where an element's atoms differ by 0.05 e or more.", "A Bader charge is not an oxidation state: in a salt it's usually smaller, and in an alloy it also counts how the atoms share the space.", "Our own script averages the atoms' charges, and gives any maximum of the density on a bond between two like atoms of a non-metal or metalloid to those atoms.", "Electrons between the atoms, as in an electride, count as an atom's unless the density has a maximum there.", "The remaining notes are on the crystal's structure and ground state.", "Er is calculated as trivalent, with its 4f electrons held in the core, so their moment and levels are left out. Its PAW file is pslibrary's, regenerated with an added f projector that was set by agreement with VASP."], "structure": {"cell": {"a": 12.169}, "sites": [["Er", "24e", 0.2873, 0, 0], ["Cu", "32f", 0.122, 0.122, 0.122], ["Cu", "32f", 0.3267, 0.3267, 0.3267], ["Al", "4a", 0, 0, 0], ["Al", "24d", 0, 0.25, 0.25]], "relaxed_in": "r²SCAN", "starting_structure": "a calculated one from the Materials Project"}, "values": {"mean_charges_e": {"Er": 1.43, "Cu": -1.0, "Al": 1.09}, "charges_of_unlike_sites_e": {"Cu1": -0.81, "Cu2": -1.2, "Al1": 1.3, "Al2": 1.05}, "mean_basin_volumes_Å3": {"Er": 17.0, "Cu": 17.2, "Al": 10.2}, "electrons_outside_the_atoms_per_formula_unit": 0.18}, "ground_state": {"method": "r²SCAN", "program": "our DFT code", "energy_above_hull_meV_per_atom": 0, "magnetic_order_without_4f_moments": "none"}, "notes_on_the_results": {"notes": ["The density has maxima away from the nuclei, whose 0.18 electrons per formula unit belong to no atom."]}, "run_times": {"this_property": ["Our DFT code, r²SCAN single point with Bader charges (29 atoms, 6×6×6 k-mesh): 37 s on 16 vCPUs (AMD EPYC)."]}}